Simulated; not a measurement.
{"step": "N2H4* → 2 NH2*", "covered_by": "hfac*, 3 in the cell, or 1.7 a nm²", "abbreviations": {"hfac": "hexafluoroacetylacetonate, C5HO2F6"}, "face": "Rh(211)", "about": "Part of a network of reactions for the thermal atomic layer deposition of Rh on itself. The slab was cut from the crystal at rev-vdW-DF2's lattice (a = 3.811 Å), and is 8.4 Å thick, with its lowest 50% of atoms held. It has (111) terraces three atoms wide, between (100) steps. In rev-vdW-DF2's tests of this slab with Cl, CO and an adatom, a finer k-mesh than the energies' moved an energy of adsorption by up to 0.02 eV (1.3%), a wider cell (where the site was the same) by 0.006 eV (0.4%), and more held layers by 0.03 eV (1.7%), where the percentages are of those energies' mean size. The clean slab has no moment in rev-vdW-DF2, but r²SCAN+rVV10 has a magnetic state that is 2 meV an atom lower, which isn't used.", "method": "Plane-wave PAW DFT in our DFT code. rev-vdW-DF2 made the structures and vibrations, from starts that learned potentials proposed, and r²SCAN+rVV10, optB88-vdW and RPBE are single points on those structures. optB88-vdW is close kin to rev-vdW-DF2, so their agreement shows little. RPBE has no dispersion, so it binds large fragments too weakly, to the slab and to each other. A star marks what is adsorbed. Energies are electronic, with no zero-point energy unless they say so. PET-MAD ran with D3 dispersion. The slab is Rh120, with its lowest 60 atoms held, in a cell of 1.78 nm² by 27.5 Å, with a dipole correction. Its k-mesh is 2×2 shifted for structures and 2×2 shifted for energies, which are extrapolated from a Gaussian smearing of 0.2 eV. Each energy had a search for lower electronic states. rev-vdW-DF2's also tested for a magnet, and the other methods have spin only where it found one. In a bond or a structure the slab's atoms are marked (s) and the layer's (l), and z is from the slab's highest atom under the layer alone. Atoms count as bonded within 1.22 times the sum of their covalent radii plus 0.1 Å, and hollows of different stacking aren't told apart. Wavenumbers are with the slab held still, so by the reduced mass the stretch of a bond to one of its atoms is too low, by up to about half where that atom is much the lighter. The layer is held still too, so the stretch of a heavy atom's bond to one of its light atoms can be several times too low. The layer's copies are spectators, and whatever the equation names is added to them. Every structure has that same count, which stay whole on the slab but are arranged anew, and its energy is taken against the layer alone, as its own search arranged it, which needn't be the lowest way. What is added can squeeze the spectators into the rest of a small cell, which can cost more than on a wide face at this coverage. Only a metal atom that is added, bare or in a complex, may bond to spectators, and not if one of its ligands is their like. Any other bond to one counts as another species, and so as another step. Whether such a layer would form, or last at a process's temperature, isn't tested here. Each reactant and product is at its lowest found, in a cell of its own with the whole layer.", "the_layer_alone_in_rev-vdW-DF2": {"copies_by_their_bonds": {"C to 1 Rh (×2); O to 1 Rh (×2)": 3}}, "search": "The learned potential PET-MAD began 18 scans and 40 guesses with the bonds half made, tried tops in 64 further arrangements of the spectators, and refined the lowest. DFT tried 3 of its lowest paths, and a lower one may exist. Moves between sites, of the spectators too, are taken to be faster than the step.", "known_errors": ["Against 15 barriers of small molecules on Ru, Rh, Ir and NiAl, derived from measurements (three are those of functionals that match molecular beams, one of them RPBE), the mean absolute error was 0.41 eV (46% of the mean size) in rev-vdW-DF2, 0.50 (55%) in r²SCAN+rVV10, 0.35 (39%) in optB88-vdW and 0.16 (18%) in RPBE. On average rev-vdW-DF2 put the 7 from the gas 0.56 eV (77%) too low, the 5 splittings on the surface 0.29 eV (31%) too low and the 3 recombinations 0.28 eV (22%) too high. In rev-vdW-DF2, 29 differences between them of over 0.2 eV (0.87 on average) were 58% off, and 86% had the right sign. So rev-vdW-DF2 missed our pass mark (0.2 eV and 25%, with differences under 50% off and 85% right in sign). RPBE met it. Trends between faces are barely tested. No measured case had a halogen, a precursor or a large ligand, or was on Mo or a silicide.", "That check is of clean faces. Among spectators only two values were checked, water's binding among O on Ru and CO's barrier to burning among O on Rh (with 0.44 of a layer, against the measured 0.5), and the mean absolute error was 0.18 eV (20% of the mean size) in rev-vdW-DF2, 0.33 (37%) in r²SCAN+rVV10, 0.18 (21%) in optB88-vdW and 0.27 (30%) in RPBE. These are too few for a pass.", "A lower arrangement may exist. A fragment that is no step's reactant has seldom had such a start.", "Of 161 random states and tops on covered faces, a search twice as long from another seed found one lower by over 0.1 eV for 29 (18%), by 1.12 eV at most, and only a higher one for 25. It found one for 1 of the 2 that had none.", "In 14 random cases with no spin in the narrower cells, VASP's r²SCAN+rVV10 gave the saddles' heights over their two ends within 0.008 eV of this program's on average (1.0% of their mean size), and 0.04 eV at worst."], "outcome": "The top is a saddle that was converged on DFT's forces, with a negative curvature along its mode. DFT relaxations from its two sides gave the structures before and after it. Those could stop at 0.05 eV/Å, so either may be a shelf and no true minimum.", "top_above_the_reactants_eV": {"covered": {"rev-vdW-DF2": 0.58, "r²SCAN+rVV10": 0.74, "optB88-vdW": 0.51, "RPBE": 0.01, "range": "0.73 eV, 159% of their mean size (0.23 eV without RPBE)"}, "clean": {"rev-vdW-DF2": 0.36, "r²SCAN+rVV10": 0.46, "optB88-vdW": 0.32, "RPBE": 0.26}}, "top_above_the_free_molecule_eV": {"covered": {"rev-vdW-DF2": -1.82, "r²SCAN+rVV10": -1.9, "optB88-vdW": -1.9, "RPBE": -0.97, "range": "0.93 eV, 56% of their mean size (0.08 eV without RPBE)", "signs": "agree"}, "clean": {"rev-vdW-DF2": -1.43, "r²SCAN+rVV10": -1.52, "optB88-vdW": -1.44, "RPBE": -0.67}}, "top_above_the_products_eV": {"covered": {"rev-vdW-DF2": 2.24, "r²SCAN+rVV10": 2.42, "optB88-vdW": 2.18, "RPBE": 2.23, "range": "0.24 eV, 11% of their mean size (0.24 eV without RPBE)"}, "clean": {"rev-vdW-DF2": 2.46, "r²SCAN+rVV10": 2.69, "optB88-vdW": 2.44, "RPBE": 2.39}}, "reaction_energy_eV": {"covered": {"rev-vdW-DF2": -1.66, "r²SCAN+rVV10": -1.68, "optB88-vdW": -1.66, "RPBE": -2.23, "range": "0.57 eV, 32% of their mean size (0.02 eV without RPBE)", "signs": "agree"}, "clean": {"rev-vdW-DF2": -2.1, "r²SCAN+rVV10": -2.23, "optB88-vdW": -2.12, "RPBE": -2.12}}, "rise_of_the_top_from_the_clean_face_eV": {"rev-vdW-DF2": -0.39, "r²SCAN+rVV10": -0.38, "optB88-vdW": -0.46, "RPBE": -0.3, "range": "0.16 eV, 42% of their mean size (0.08 eV without RPBE)", "signs": "agree"}, "rates": {"about": "By transition-state theory, at kT/h over the highest in free energy of the top and the two sides, with no tunnelling, diffusion or count of equivalent paths. Where two fragments meet, a constant is per site, and is to be multiplied by both coverages. The adsorbate's atoms vibrate harmonically on a rigid slab, with imaginary modes and those under 50 cm⁻¹ raised to that, which understates the entropy of what is loosely bound. They leave out the layer's own vibrations and the entropy of its arrangements.", "°C": [200, 300, 400], "forward": {"rev-vdW-DF2_zero_point_change_to_the_top_eV": -0.15, "rev-vdW-DF2_prefactor_over_the_top_at_300_°C_per_s": "2.6e+13", "log10_rate_constant_per_s": {"rev-vdW-DF2": [8.8, 9.7, 10.3], "r²SCAN+rVV10": [7.0, 8.3, 9.1], "optB88-vdW": [9.4, 10.2, 10.8], "RPBE": [13.0, 13.1, 13.1], "range": [6.0, 4.8, 4.0], "range_without_RPBE": [2.4, 1.9, 1.7]}}, "backward": {"rev-vdW-DF2_zero_point_change_to_the_top_eV": -0.04, "rev-vdW-DF2_prefactor_over_the_top_at_300_°C_per_s": "1.1e+13", "log10_rate_constant_per_s": {"rev-vdW-DF2": [-10.4, -6.2, -3.3], "r²SCAN+rVV10": [-12.3, -7.8, -4.7], "optB88-vdW": [-9.7, -5.7, -2.9], "RPBE": [-12.2, -7.8, -4.8], "range": [2.6, 2.1, 1.9], "range_without_RPBE": [2.6, 2.1, 1.8]}}, "from_the_gas": {"about": "Of an ideal gas that is trapped at every collision, and then either leaves or takes this step, on 15 sites a nm². It assumes a free way to where the path begins, which may be a ready hole in the layer, so the real chance may be orders of magnitude lower.", "collisions_per_site_and_s_at_10_Pa": [14000.0, 13000.0, 12000.0], "log10_chance_per_collision_if_the_way_in_is_free": {"rev-vdW-DF2": [0.0, 0.0, 0.0], "r²SCAN+rVV10": [0.0, 0.0, 0.0], "optB88-vdW": [0.0, 0.0, 0.0], "RPBE": [0.0, 0.0, 0.0], "range": [0.0, 0.0, 0.0], "range_without_RPBE": [0.0, 0.0, 0.0]}}}, "in_rev-vdW-DF2": {"apart": {"N2H4*": "N to 1 Rh (×2)", "NH2*": "N to 2 Rh"}, "along_the_path": {"before": {"eV_against_the_top_on_the_structures_mesh": -0.52, "parting_N1–N4_Å": 1.47, "bonded": "N to 1 Rh (×2)"}, "top": {"eV_against_the_top_on_the_structures_mesh": 0.0, "parting_N1–N4_Å": 2.08, "bonded": "N to 1 Rh (×2)"}, "after": {"eV_against_the_top_on_the_structures_mesh": -0.95, "parting_N1–N4_Å": 4.06, "bonded": "N to 1 Rh; N to 2 Rh"}}, "at_the_top": {"bonds_to_the_slab_Å": {"N1–Rh(s)": [1.95], "N4–Rh(s)": [1.95]}, "own_bonds_Å": {"N1–H2": 1.03, "N1–H3": 1.02, "N4–H5": 1.02, "N4–H6": 1.03}, "bader_charge_e": -0.01, "bader_charges_e": {"N1": -0.8, "H2": 0.4, "H3": 0.4, "N4": -0.81, "H5": 0.39, "H6": 0.41}, "work_function_eV": {"the_layer_alone": 5.8, "with_it": 5.37}, "wavenumbers_cm-1": "243i 95 128 195 471 483 526 576 689 713 717 773 1442 1467 3335 3341 3450 3453", "to_the_nearest_spectators_Å": ["H6–F(l) 2.28", "H5–F(l) 2.93", "N1–O(l) 3.28"], "structure_Å": "N1 0.00 0.00 1.92; H2 -0.73 -0.44 2.48; H3 0.87 0.09 2.45; N4 -0.54 2.00 1.92; H5 -1.44 1.93 2.40; H6 0.18 2.40 2.54; Rh(s) 0.08 -0.27 -0.01; Rh(s) -0.47 2.33 0.00; F(l) 2.14 3.05 3.49; F(l) -3.69 0.10 1.93; O(l) 0.42 -3.25 2.00"}}, "notes": ["Some of the clean face's values are from a cell of another width."], "doubts": ["The barrier to getting through the layer from the gas has no estimate here, and may be what limits this step."], "run_times": ["a search for a fragment's layers with the learned potential PET-MAD (218 atoms): 7,872 s on 16 vCPUs (AMD EPYC).", "anneals by molecular dynamics, and relaxations with a learned potential, and not DFT (162 atoms): 142 s on one shared H100.", "relaxations with a learned potential, and not DFT (162 atoms): 3 s on one shared H100.", "rev-vdW-DF2 relaxation of a slab in our DFT code, 5 runs (162 atoms): 321 to 812 s each on 16 vCPUs (AMD EPYC).", "rev-vdW-DF2 single point on a slab in our DFT code, with a search for lower electronic states, 3 runs (162 to 168 atoms): 86 to 915 s each on 16 vCPUs (AMD EPYC).", "a search for a fragment's poses with the learned potential PET-MAD (126 atoms): 381 s on 16 vCPUs (AMD EPYC).", "a search for a step's saddles with the learned potential PET-MAD, 2 runs (126 to 168 atoms): 1,422 to 2,212 s each on 16 vCPUs (AMD EPYC, Intel Xeon).", "a search for a fragment's poses among spectators with the learned potential PET-MAD (168 atoms): 1,338 s on 16 vCPUs (Intel Xeon).", "rev-vdW-DF2 search for a saddle and its ends in our DFT code, with the learned potential PET-MAD choosing the steps (168 atoms): 3,665 s on 16 vCPUs (AMD EPYC).", "r²SCAN+rVV10 single point on a slab in our DFT code, with a search for lower electronic states, 2 runs (162 to 168 atoms): 538 to 1,040 s each on 16 vCPUs (AMD EPYC, Intel Xeon).", "optB88-vdW single point on a slab in our DFT code, with a search for lower electronic states, 2 runs (162 to 168 atoms): 115 to 151 s each on 16 vCPUs (AMD EPYC).", "RPBE single point on a slab in our DFT code, with a search for lower electronic states, 2 runs (162 to 168 atoms): 92 to 94 s each on 16 vCPUs (AMD EPYC).", "rev-vdW-DF2 force constants of an adsorbate by finite differences in our DFT code (168 atoms): 2,051 s on 16 vCPUs (AMD EPYC)."]}